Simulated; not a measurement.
{"formula": "CdZn3Te4", "space_group": "P-43m", "property": "point defect", "of": {"defect": "Co on Zn's site"}, "method": {"name": "HSE06 supercell at one k-point, with the atoms held where r²SCAN+rVV10 left them after a search in PBEsol, and corrected for its size", "program": "VASP 6.6.1, with our DFT code for the band gap and the permittivities, and pydefect 0.10.1 for the correction", "known_error": "Twelve levels of V to Ni in five semiconductors, none an oxide or halide, lay 0.2 eV too near the valence band on average and up to 0.75."}, "notes": ["Charges from +3 to −3 were calculated, in a supercell of 48 atoms whose images lie 10.7 Å apart. There, at one mean-value k-point, away from Γ, VASP relaxed 30 defect structures with PBEsol, and then, with r²SCAN+rVV10, the best at each charge that the defect held. A relaxation stops, often at its first step in the second functional, once it is predicted to gain under 4 meV more in the first or 8 meV in the second, and that gain is counted. One that runs out of steps may have up to 50 meV left. The size correction (after Kumagai and Oba) uses a static permittivity of 10.5.", "Where Co has a partly filled d or f shell, its levels are less sure, since its structures and spins are r²SCAN's, and a hybrid too can misplace such a shell.", "Only the nearest neighbours are listed, so longer bonds may be left out.", "The remaining notes are on the crystal's structure and ground state.", "The gap in r²SCAN+rVV10 is typically 20 to 30% too narrow, by our tests.", "With spin–orbit coupling a gap in r²SCAN+rVV10 is usually too narrow, so it needn't be nearer the real one than the gap without."], "structure": {"cell": {"a": 6.192}, "sites": [["Cd", "1a", 0, 0, 0], ["Zn", "3c", 0, 0.5, 0.5], ["Te", "4e", 0.2598, 0.2598, 0.2598]], "relaxed_in": "r²SCAN+rVV10", "starting_structure": "an ordered model of a disordered alloy, made by putting other elements into a structure from the Materials Project or the Crystallography Open Database and relaxing it with the learned potential PET-OMat"}, "values": {"host_band_gap_eV": 2.04, "stable_charges": [0, -1], "transition_levels": [{"charges": "0/-1", "above_valence_band_eV": 1.58, "below_conduction_band_eV": 0.46}]}, "ground_state": {"method": "r²SCAN+rVV10", "program": "our DFT code", "energy_above_hull_meV_per_atom": 11, "magnetic_order": "none"}, "notes_on_the_results": {"notes": ["VASP then ran HSE06 on three of the defect's structures and on the perfect cell, with the atoms held. Those are the states that were stable in r²SCAN or might become so, and the hybrid hasn't tested any other charge. The valence-band top is the perfect cell's highest level, moved by r²SCAN's step from its k-point to the true top, and the gap of 2.0 eV is HSE06's by our DFT code. These values leave out spin–orbit coupling, which narrows the ground state's gap by 0.27 eV.", "As the Fermi level rises through the gap, the defect's charge goes from 0 to −1. (0/−1) lies 1.58 eV above the valence-band top and 0.46 eV below the conduction-band bottom. No positive state was found to be stable in the gap.", "Counting from the valence-band top, the study from r²SCAN+rVV10's energies, in the same gap, has (0/−1) at 1.38 eV.", "At a charge of 0, with three unpaired electrons and 93% of the atoms' spin on one Co, it has 4 Te at 2.60 Å, where Zn had 4 Te at 2.65 Å. At a charge of −1, with two unpaired electrons and 98% of the atoms' spin on one Co, it has 4 Te at 2.57 to 2.61 Å, where Zn had 4 Te at 2.65 Å.", "In HSE06 some of the charge is in a band at a charge of +1, so that state is left out."]}, "run_times": {"this_property": ["Our DFT code, r²SCAN single point, 2 runs (8 atoms): 6 s (54 k-points) and 10 s (256 k-points) on 4 vCPUs (AMD EPYC).", "Our DFT code, r²SCAN single point with band energies, 3 runs (8 atoms): from 6 s (5×5×5 k-mesh, bands at 4 k-points) to 10 s (54 k-points, bands at 19 k-points) on 4 vCPUs (AMD EPYC), summing to 25 s.", "Our DFT code, HSE06 single point with band energies (8 atoms, 54 k-points, bands at 1 k-point): 18 s on 16 vCPUs (AMD EPYC).", "Our DFT code, r²SCAN DFPT Γ-point phonons, permittivity and Born charges with their ground state (8 atoms, 54 k-points, 6×6×6 k-mesh for the density and further k-points of its own for the field's response): 75 s on 4 vCPUs (AMD EPYC).", "pydefect, finite-size charge corrections, 38 runs: 1 to 4 s each on 4 vCPUs, summing to 81 s.", "Its runs, timed or not, include those on the perfect crystal, and the semilocal search for the defect's structures."]}}